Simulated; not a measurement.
{"formula": "Mg2Pt2Al", "space_group": "Immm", "property": "relaxed structure and formation energy", "method": {"name": "r²SCAN", "program": "our DFT code", "known_error": "On alloys and other crystals with few anions or none in our tests, it missed measured formation enthalpies by 0.05 eV per atom and volumes by 1.5% on average. Its competing phases and elements may have used any of our builds. Put on one zero, their energies agreed within 0.13 meV per atom in nine of ten, but about one magnetic run in fifty ended in another state."}, "notes": ["A learned potential took the relaxation's first steps, and DFT finished it. No distortion of lower symmetry was looked for, except any that an order of spins or orbitals brings, so the crystal may be unstable against one.", "The values with spin–orbit coupling rest on a further run, with no atom moved. All the others leave it out. In our tests on six compounds, our DFT code and VASP differed by 0.01 eV per atom on average in the coupling's effect on the formation energy.", "The hull is built from a list of measured and predicted phases of these elements, in the same method. Most of those were relaxed by a learned potential and then loosely by DFT, which in a few left the potential's cell as it was.", "In our tests the cohesive energies of 22 transition metals missed by 0.4 eV per atom on average, and a compound carries its elements' errors in proportion.", "The states at the Fermi level are averaged over about 0.1 eV.", "The formation energy is relative to hcp Mg, fcc Pt and fcc Al."], "values": {"formation_energy_eV_per_atom": -0.915, "energy_above_hull_meV_per_atom": 14, "cohesive_energy_eV_per_atom": 4.59, "band_gap_eV": 0.0, "states_at_fermi_level_per_eV_per_atom": 0.29, "unenhanced_sommerfeld_coefficient_mJ_per_K2_per_mol_of_atoms": 0.69, "density_g_per_cm3": 8.97, "volume_Å3_per_atom": 17.25, "magnetic_order": "none", "formation_energy_with_spin_orbit_eV_per_atom": -0.891, "band_gap_with_spin_orbit_eV": 0.0, "states_at_fermi_level_with_spin_orbit_per_eV_per_atom": 0.3, "dimensions_of_bonding": 3, "is_polar": false, "nearest_neighbours_Å": {"Pt–Al": 2.47, "Mg–Pt": 2.78}, "neighbours": {"Mg": "6 Pt (2 at 2.78 and 4 at 2.84 Å), 1 Mg at 3.02 Å and 4 Al (2 at 3.11 and 2 at 3.15 Å)", "Pt": "2 Al at 2.47 Å, 2 Pt at 2.66 and 2.86 Å and 6 Mg (2 at 2.78 and 4 at 2.84 Å)", "Al": "4 Pt at 2.47 Å and 8 Mg (4 at 3.11 and 4 at 3.15 Å) [distorted icosahedron]"}, "lowest_mixture_of_other_formulas": [{"formula": "Mg3Pt2Al", "space_group": "Fd-3m", "share_of_atoms": 0.429, "formation_energy_eV_per_atom": -0.853}, {"formula": "Mg2Pt3Al2", "space_group": "R-3m", "share_of_atoms": 0.4, "formation_energy_eV_per_atom": -0.999, "structure_is_from": "Alexandria"}, {"formula": "Mg5Pt6Al", "space_group": "Immm", "share_of_atoms": 0.171, "formation_energy_eV_per_atom": -0.958, "structure_is_from": "Alexandria"}], "energy_above_that_mixture_meV_per_atom": 14}, "structure": {"cell": {"a": 4.016, "b": 5.52, "c": 7.781}, "sites": [["Mg", "4i", 0, 0, 0.306], ["Pt", "4g", 0, 0.2592, 0], ["Al", "2b", 0, 0.5, 0.5]], "relaxed_in": "r²SCAN", "before_relaxation": {"source": "a guess, made by putting other elements into a known structure and scaling its cell", "space_group": "Immm", "cell": {"a": 4.061, "b": 5.496, "c": 7.708}, "sites": [["Mg", "4i", 0, 0, 0.3063], ["Pt", "4g", 0, 0.2616, 0], ["Al", "2b", 0, 0.5, 0.5]]}}, "notes_on_the_results": {"notes": ["Another structure of this formula, one built by analogy with a form of Ca₂Pt₂Al, in space group C2/c, lies 36 meV per atom above the crystal.", "No lower state came from starting with parallel spins."]}, "run_times": {"relaxation_and_ground_state": ["The learned potential PET-MAD, first guess at the structure, which DFT may not use (5 atoms): 12 s on 4 vCPUs (AMD EPYC).", "Our DFT code, r²SCAN single point, 5 runs (5 atoms): from 8 s (96 k-points, spin-polarised) to 14 s (1,152 k-points) on 4 vCPUs (Intel Xeon), summing to 54 s.", "Our DFT code, r²SCAN relaxation (5 atoms, 576 k-points, 5 steps): 45 s on 4 vCPUs (Intel Xeon).", "Our DFT code, r²SCAN single point with band energies (5 atoms, 576 k-points, bands at 356 k-points): 13 s on 4 vCPUs (Intel Xeon).", "Our DFT code, r²SCAN single point with density of states (5 atoms, 7×7×7 k-mesh, 14×14×14 k-mesh for the density of states): 12 s on 4 vCPUs (Intel Xeon).", "Our DFT code, r²SCAN+SOC single point with density of states (5 atoms, 7×7×7 k-mesh, 14×14×14 k-mesh for the density of states): 25 s on 16 vCPUs (Intel Xeon).", "Together these used 16 vCPU-minutes."]}}